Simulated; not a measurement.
{"formula": "TiC", "space_group": "Fm-3m", "property": "relaxed structure and ground state", "method": {"name": "rVV10", "program": "VASP 6.6.1", "in_general": "The crystal is relaxed with density functional theory in VASP, a plane-wave PAW code, using rVV10, a nonlocal van der Waals functional, with spin. DFT starts from a learned potential's guess (PET-MAD or PET-OMat) where that lies near the starting structure, and from the starting structure too where the guess goes far. A few collinear magnetic orders are tried wherever a moment survives, and the relaxation keeps the starting symmetry unless such an order lowers it. All this is at 0 K, for perfectly ordered crystals, without zero-point energy, spin–orbit coupling or a Hubbard U. VASP gives the energies, forces and stresses, and our own optimiser moves the atoms and the cell, with the stress corrected for the finite cutoff."}, "values": {"volume_Å3_per_atom": 10.33, "density_g_per_cm3": 4.81, "formation_energy_eV_per_atom": -0.792, "band_gap_eV": 0.0, "magnetic_order": "none"}, "structure": {"cell": {"a": 4.356}, "sites": [["Ti", "4a", 0, 0, 0], ["C", "4b", 0.5, 0.5, 0.5]], "relaxed_in": "rVV10", "starting_structure": "a measured one from the Crystallography Open Database", "before_relaxation": {"space_group": "Fm-3m", "cell": {"a": 4.328}, "sites": [["Ti", "4a", 0, 0, 0], ["C", "4b", 0.5, 0.5, 0.5]]}}, "measured": ["Measured at an unlisted temperature: a = 4.328 Å (Acta Chemica Scandinavica A 32, 89, 1978; COD 9012564). The relaxed volume is 1.9% larger."], "notes_on_the_results": {"notes": ["Relaxed TiC: space group Fm-3m, 2 atoms in the primitive cell, 10.33 Å³ per atom, 4.81 g/cm³", "Neighbours: Ti has 6 C at 2.18 Å and 12 Ti at 3.08 Å [TiC₆ octahedron]. C has 6 Ti at 2.18 Å.", "Formation energy: −0.792 eV per atom, from hcp Ti (space group P6_3/mmc) and graphite (space group P6_3/mmc).", "Magnetism: no moments. No lower state came from starting with parallel spins.", "Band gap (rVV10): none, so it is a metal. Its electrons could fill whole bands, but these overlap the next by at least 1.08 eV. The density of states at the Fermi level, averaged over about 0.1 eV, is 0.15 per eV per atom."]}, "run_times": {"this_calculation": ["VASP, rVV10 single point, 3 runs (2 atoms, light settings): from 11 s (12×12×12 k-mesh) to 14 s (12×12×12 k-mesh, spin-polarised) on 16 vCPUs, summing to 38 s.", "The learned potential PET-OMat, finite-difference Hessian to precondition DFT's relaxation, 2 runs (2 atoms): 9 to 10 s each on 4 vCPUs (AMD EPYC).", "VASP, rVV10 relaxation, 2 runs (2 atoms, 3 steps): 33 s (13×13×13 k-mesh) and 39 s (17×17×17 k-mesh) on 16 vCPUs.", "VASP, rVV10 single point with band energies (2 atoms, 13×13×13 k-mesh, bands at 177 k-points): 20 s on 16 vCPUs (AMD EPYC).", "Together these used 36 vCPU-minutes."]}}